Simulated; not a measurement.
{"formula": "Pd2TiSn", "space_group": "Fm-3m", "property": "relaxed structure and ground state", "method": {"name": "revPBE", "program": "dft", "in_general": "The crystal is relaxed with density functional theory in a plane-wave PAW code, using revPBE, a GGA functional, with spin. DFT starts from a learned potential's guess (PET-MAD or PET-OMat) where that lies near the starting structure, and from the starting structure too where the guess goes far. A few collinear magnetic orders are tried wherever a moment survives, and the relaxation keeps the starting symmetry unless such an order lowers it. All this is at 0 K, for perfectly ordered crystals, without zero-point energy, spin–orbit coupling, a Hubbard U or long-range dispersion forces."}, "structure": {"cell": {"a": 6.507}, "sites": [["Pd", "8c", 0.25, 0.25, 0.25], ["Ti", "4a", 0, 0, 0], ["Sn", "4b", 0.5, 0.5, 0.5]], "relaxed_in": "revPBE", "starting_structure": "a calculated one from the Materials Cloud three-dimensional crystals database, as copied in the data set Massive Atomic Diversity", "before_relaxation": {"space_group": "Fm-3m", "cell": {"a": 6.374}, "sites": [["Pd", "8c", 0.25, 0.25, 0.25], ["Ti", "4a", 0, 0, 0], ["Sn", "4b", 0.5, 0.5, 0.5]]}}, "values": {"volume_Å3_per_atom": 17.22, "density_g_per_cm3": 9.15, "formation_energy_eV_per_atom": -0.576, "band_gap_eV": 0.0, "magnetic_order": "none"}, "notes_on_the_results": {"notes": ["Relaxed Pd₂TiSn: space group Fm-3m, 4 atoms in the primitive cell, 17.22 Å³ per atom, 9.15 g/cm³", "Neighbours: Pd has 4 Sn at 2.82 Å, 4 Ti at 2.82 Å and 6 Pd at 3.25 Å. Ti has 8 Pd at 2.82 Å and 6 Sn at 3.25 Å. Sn has 8 Pd at 2.82 Å and 6 Ti at 3.25 Å.", "Formation energy: −0.576 eV per atom, from fcc Pd (space group Fm-3m, ferromagnetic in revPBE, unlike the real metal), hcp Ti (space group P6_3/mmc) and grey Sn (space group Fd-3m).", "Magnetism: no moments. No lower state came from starting with parallel or opposed spins.", "Band gap (revPBE): none, so it is a metal. The density of states at the Fermi level, averaged over about 0.1 eV, is 0.64 per eV per atom."]}, "run_times": {"this_calculation": ["revPBE single point, 7 runs: from 3 s (4 atoms, 5×5×5 k-mesh, spin-polarised) to 15 s (8 atoms, 256 k-points, spin-polarised, light settings) on 4 vCPUs, summing to 55 s.", "revPBE relaxation, 2 runs (4 atoms): 4 s (8×8×8 k-mesh, 5 steps) and 6 s (15×15×15 k-mesh, 2 steps) on 4 vCPUs (AMD EPYC).", "revPBE single point with band energies (4 atoms, 9×9×9 k-mesh, bands at 108 k-points): 7 s on 4 vCPUs (AMD EPYC).", "Together these used 4.8 vCPU-minutes."]}}